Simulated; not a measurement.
{"material": "amorphous C₃₁N₂₇Si₂₃H₁₉ at 2.807 g/cm³", "family": "covalent amorphous films", "design": {"base": "Si", "second": "N", "second_percent": 27, "third": "H", "third_percent": 19, "fourth": "C", "fourth_percent": 31, "packing": 98}, "nominal_atomic_percent": {"C": 31.0, "H": 19.0, "N": 27.0, "Si": 23.0}, "method": "One cell of this glass, which learned potentials quenched from the melt and DFT then relaxed. One cell's values scatter about the glass's. Springs hindered gas molecules from forming while it was hot, and where there is Si they also hinder any O from bonding to C or H. The density is an input. So fast a quench leaves far more dangling bonds than a real film has, and the composition may really crystallise or unmix. VASP then calculated the cells in r²SCAN+rVV10 at one k-point, without spin. A cell counts as relaxed if no force is over 0.15 eV/Å. A learned potential proposes how the ions follow a strain or a field, and directions in which it slides are pinned. That can leave one cell's modulus a fifth too high. The moduli are Voigt's averages, an upper bound. Neighbours are counted within 0.4 Å of the sum of their covalent radii but not across four-membered rings, and their means are over the atoms other than hydrogen. The mean bond length averages each kind of bond's median, and leaves out bonds to hydrogen. The formation energy is from the elements' crystals and molecules, whose runs had their own cutoff and k-meshes, with no correction. The electrons' responses are plain r²SCAN's. The spectrum is of independent electrons on a finer mesh, with the empty bands raised by HSE06's shift. The index is at 633 nm, from ε∞ in a finite field, with that spectrum's dispersion. A defect's absorption can pull a cell's index below √ε∞.", "check_against_measurements": {"summary": "Against measurements on deposited films, at their measured densities, this method's mean error, and its root-mean-square error in a change, were: Young's modulus 15% high and 31% (9 cases, and 4 with no value); index 31% high and 76% (10 cases, and 7 with no value); dielectric constant κ 4% low and 23% (13 cases, and 1 with no value). Over amorphous materials of all sorts, they were 1% high and 2% for 50 bond lengths, and 1% high and 13% for 53 coordination numbers. The index did no better than predicting no change. No formation energy or thermal conductivity was compared.", "properties": {"Young's modulus": {"bar": "missed, with an error in a change of 31%, against a bar of 22% and 143% for predicting no change", "least_change_taken_as_resolved": "37%"}, "dielectric constant κ": {"bar": "missed, with an error in a change of 23%, against a bar of 15% and 40% for predicting no change", "least_change_taken_as_resolved": "27%"}, "mean bond length": {"bar": "missed, with an error in a change of 2.7% among films, against a bar of 2% and 22% for predicting no change", "least_change_taken_as_resolved": "4%"}, "mean coordination number": {"bar": "missed, with an error in a change of 13% (15% among films), against a bar of 10% and 69% for predicting no change", "least_change_taken_as_resolved": "17%"}}, "failed": {"refractive index": "an error in a change of 76%, against a bar of 3.5% and 18% for predicting no change"}}, "atoms_in_the_cell": {"C": 35, "H": 22, "N": 30, "Si": 26}, "density_g_per_cm3": 2.807, "youngs_modulus_gpa": 235.278, "mean_coordination": 3.451, "mean_bond_length_angstrom": 1.676, "formation_energy_ev_per_atom": -0.317, "pressure_gpa": 11.052, "bulk_modulus_gpa": 177.722, "shear_modulus_gpa": 91.952, "hse06_gap_between_levels_at_gamma_ev": 0.497, "failures": ["It gave no response to a field. Its gap in r²SCAN is under 0.25 eV, which is too narrow for a finite field."], "structure_from_the_learned_potential": {"cubic_cell_side_angstrom": 9.804, "positions_angstrom": {"C": [[9.676, 2.316, 7.679], [8.289, 6.329, 4.9], [7.147, 3.981, 7.853], [1.042, 2.752, 8.302], [0.667, 7.559, 2.066], [1.514, 4.68, 9.772], [7.763, 5.195, 5.737], [7.822, 5.265, 7.282], [4.652, 5.348, 9.291], [5.096, 1.458, 6.355], [9.456, 2.442, 6.326], [0.099, 6.542, 8.005], [9.706, 6.419, 2.681], [2.324, 7.403, 0.065], [8.087, 2.065, 6.049], [3.898, 0.598, 6.401], [8.943, 6.354, 3.795], [5.985, 0.449, 8.349], [5.208, 9.181, 7.972], [1.276, 5.415, 1.121], [0.277, 5.203, 2.067], [9.236, 5.427, 7.681], [1.847, 6.782, 1.379], [3.185, 9.704, 0.078], [9.469, 2.936, 0.54], [8.472, 2.098, 8.341], [7.342, 2.42, 7.405], [0.796, 3.424, 9.527], [8.435, 2.151, 9.747], [1.941, 8.888, 9.746], [4.163, 9.143, 6.947], [6.715, 0.378, 9.534], [2.219, 2.774, 7.403], [7.349, 1.4, 0.49], [5.929, 1.739, 7.63]], "H": [[1.595, 9.077, 8.74], [0.285, 2.989, 5.651], [3.437, 3.762, 9.332], [8.068, 5.497, 1.025], [9.776, 4.491, 7.677], [6.087, 4.111, 7.745], [0.36, 0.434, 7.45], [4.023, 9.147, 9.495], [5.371, 2.421, 8.283], [3.134, 0.796, 9.265], [3.149, 2.668, 7.966], [3.403, 7.436, 0.148], [3.314, 8.513, 7.223], [8.383, 4.346, 5.472], [0.715, 5.135, 4.705], [5.273, 8.322, 8.606], [7.305, 3.991, 8.928], [2.285, 3.756, 6.91], [2.439, 2.215, 0.95], [5.792, 0.898, 5.689], [3.819, 5.971, 9.621], [8.045, 0.958, 6.071]], "N": [[1.151, 0.859, 4.981], [6.055, 3.207, 4.618], [2.518, 9.744, 2.953], [7.134, 5.122, 1.147], [5.517, 6.78, 6.833], [7.36, 1.104, 3.424], [1.122, 2.818, 3.106], [0.5, 9.28, 7.128], [0.022, 0.46, 2.215], [5.878, 5.502, 3.586], [4.698, 4.459, 6.201], [1.715, 5.011, 4.826], [5.215, 7.158, 1.836], [2.781, 6.901, 2.496], [8.883, 9.065, 4.596], [7.561, 8.596, 2.084], [1.551, 7.869, 4.975], [9.044, 8.853, 9.554], [5.769, 3.018, 2.058], [3.902, 6.848, 4.684], [7.817, 8.137, 6.998], [4.348, 3.976, 9.723], [6.174, 8.352, 4.526], [5.232, 0.175, 2.218], [2.781, 6.21, 7.17], [3.178, 2.61, 4.714], [3.561, 4.519, 2.732], [3.266, 2.094, 1.524], [8.178, 3.626, 3.287], [6.854, 7.248, 9.383]], "Si": [[2.431, 1.579, 5.863], [4.653, 2.933, 5.439], [0.412, 9.018, 0.999], [2.386, 3.816, 3.766], [1.989, 8.122, 3.299], [1.78, 6.17, 8.583], [5.959, 6.214, 0.579], [6.034, 4.847, 5.126], [3.624, 0.446, 1.75], [4.227, 3.456, 1.57], [6.952, 6.859, 7.728], [7.483, 8.641, 0.355], [8.469, 9.702, 3.068], [1.271, 1.117, 3.254], [4.266, 6.136, 3.035], [0.566, 9.154, 5.453], [7.726, 8.071, 5.28], [9.567, 3.51, 2.3], [6.74, 4.347, 2.609], [9.267, 8.246, 7.966], [4.383, 5.611, 7.404], [6.384, 1.458, 2.064], [7.507, 2.467, 4.371], [4.947, 7.808, 5.58], [5.948, 8.454, 2.703], [2.405, 6.445, 5.465]]}}, "structure_relaxed_by_dft": {"cubic_cell_side_angstrom": 9.804, "positions_angstrom": {"C": [[9.677, 2.3, 7.708], [8.304, 6.283, 4.891], [7.113, 3.985, 7.838], [1.051, 2.741, 8.332], [0.668, 7.573, 2.072], [1.516, 4.685, 9.798], [7.802, 5.183, 5.762], [7.838, 5.241, 7.292], [4.622, 5.333, 9.3], [5.124, 1.444, 6.332], [9.46, 2.427, 6.342], [0.102, 6.525, 8.011], [9.682, 6.452, 2.622], [2.329, 7.425, 0.075], [8.078, 2.073, 6.07], [3.899, 0.608, 6.391], [8.935, 6.35, 3.787], [6.037, 0.425, 8.316], [5.24, 9.176, 7.941], [1.289, 5.44, 1.123], [0.244, 5.236, 2.056], [9.247, 5.39, 7.717], [1.848, 6.806, 1.374], [3.238, 9.695, 0.054], [9.447, 2.958, 0.546], [8.458, 2.141, 8.358], [7.329, 2.441, 7.41], [0.793, 3.419, 9.541], [8.39, 2.196, 9.757], [1.963, 8.914, 9.726], [4.198, 9.108, 6.897], [6.659, 0.374, 9.575], [2.174, 2.848, 7.357], [7.335, 1.38, 0.507], [5.948, 1.728, 7.619]], "H": [[1.611, 9.099, 8.718], [0.291, 2.953, 5.649], [3.411, 3.722, 9.324], [8.041, 5.445, 1.009], [9.779, 4.457, 7.783], [6.058, 4.116, 7.67], [0.367, 0.433, 7.458], [4.048, 9.09, 9.48], [5.369, 2.387, 8.287], [3.23, 0.792, 9.234], [3.16, 2.855, 7.835], [3.413, 7.444, 0.145], [3.339, 8.52, 7.25], [8.408, 4.323, 5.478], [0.718, 5.001, 4.888], [5.304, 8.3, 8.557], [7.211, 3.997, 8.924], [2.091, 3.797, 6.799], [2.476, 2.17, 0.866], [5.829, 0.879, 5.679], [3.775, 5.933, 9.64], [7.981, 0.966, 6.062]], "N": [[1.169, 0.87, 4.973], [6.072, 3.255, 4.604], [2.52, 9.733, 2.944], [7.096, 5.128, 1.188], [5.548, 6.73, 6.795], [7.369, 1.119, 3.456], [1.119, 2.846, 3.118], [0.494, 9.28, 7.126], [0.036, 0.483, 2.215], [5.871, 5.526, 3.608], [4.677, 4.445, 6.194], [1.728, 5.035, 4.804], [5.211, 7.17, 1.834], [2.78, 6.908, 2.504], [8.898, 9.053, 4.576], [7.564, 8.598, 2.099], [1.535, 7.872, 4.979], [9.032, 8.843, 9.557], [5.766, 2.997, 2.065], [3.896, 6.864, 4.686], [7.842, 8.098, 6.965], [4.323, 3.949, 9.717], [6.174, 8.342, 4.526], [5.222, 0.172, 2.3], [2.783, 6.227, 7.168], [3.191, 2.61, 4.699], [3.569, 4.525, 2.724], [3.245, 2.075, 1.527], [8.192, 3.647, 3.304], [6.865, 7.231, 9.379]], "Si": [[2.448, 1.585, 5.886], [4.673, 2.916, 5.422], [0.422, 9.06, 0.988], [2.4, 3.823, 3.772], [1.99, 8.128, 3.309], [1.789, 6.175, 8.589], [5.944, 6.221, 0.581], [6.024, 4.893, 5.161], [3.64, 0.427, 1.752], [4.221, 3.434, 1.567], [6.963, 6.836, 7.725], [7.452, 8.649, 0.367], [8.472, 9.728, 3.058], [1.303, 1.139, 3.249], [4.266, 6.146, 3.049], [0.573, 9.177, 5.452], [7.717, 8.084, 5.255], [9.566, 3.52, 2.303], [6.721, 4.333, 2.651], [9.276, 8.234, 7.967], [4.372, 5.598, 7.395], [6.392, 1.431, 2.083], [7.516, 2.483, 4.394], [4.929, 7.836, 5.606], [5.953, 8.449, 2.726], [2.402, 6.463, 5.465]]}}, "run_times": ["melt and quenches on learned NEPs in LAMMPS, and an anneal on PET-MAD-S 1.6, 6 runs (113 to 118 atoms): 5,267 to 6,281 s each on 4 vCPUs (AMD EPYC).", "r²SCAN+rVV10 relaxation in VASP, 6 runs (113 to 118 atoms): 431 to 912 s each on 16 vCPUs (AMD EPYC, Intel Xeon).", "r²SCAN response to a field in VASP (117 atoms): 1,025 s on 16 vCPUs (AMD EPYC).", "r²SCAN+rVV10 force constants in VASP (117 atoms): 779 s on 16 vCPUs (AMD EPYC).", "r²SCAN+rVV10 elastic constants in VASP, 5 runs (113 to 117 atoms): 603 to 1,511 s each on 16 vCPUs (AMD EPYC).", "HSE06 levels in VASP, 4 runs (113 to 118 atoms): 116 to 472 s each on 16 vCPUs (AMD EPYC).", "r²SCAN optical spectrum in VASP, 4 runs (113 to 118 atoms): 390 to 749 s each on 16 vCPUs (AMD EPYC, Intel Xeon).", "r²SCAN response to a field in VASP, with no result, 3 runs: 62 to 2,188 s each on 16 vCPUs (AMD EPYC, Intel Xeon).", "r²SCAN+rVV10 elastic constants in VASP, with no result: 483 s on 16 vCPUs (AMD EPYC)."]}